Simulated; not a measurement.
{"kind": "a ferroelectric domain wall's energy and its barrier to moving", "material": "ZrO₂", "phase": "the polar orthorhombic phase (Pca2₁), with its long axis a, its polar and spacer layers of oxygen stacked along b, and its polar axis c. Its non-polar parent is taken as the cubic fluorite", "condition": "a bulk crystal strained across its polar axis, by −1.5% along a and 0% along b, with c relaxed, as in a film", "wall": "180° wall on (010), with the tetragonal pattern kept and the polar layers in register", "domains": "B is A under the operation (−a,b,−c) about a cation's site of the cubic fluorite. The tetragonal pattern is the oxygen columns' alternating shift along a.", "route": "As the wall moves, each oxygen stays within its own tetrahedron of cations.", "method": "Plane-wave PAW DFT at 0 K, with no applied field and no zero-point energy, in our DFT code, whose builds are named with the runs below. The main method is r²SCAN+rVV10, on whose forces the structures were relaxed. The periodic cell has 132 sites and two walls, and is 56 Å long. Its first two vectors are the single domain's, and its third was free, under that domain's own stress, so that the energies are enthalpies. The two domains were joined at a plane and relaxed, from 1 start. The learned potential PET-MAD then relaxed 15 shaken or shifted copies of one wall, and DFT tried 1 of the other forms that it found. The step is a climbing elastic band of 7 images, on which one wall moves by 5.06 Å to its next like place, everywhere at once. PET-MAD relaxed 6 starting paths, and DFT 2 of them, with steps that the potential proposed. For those starts and steps, a rough term for long-range electric fields was added to the potential. All that was done again in r²SCAN and PBEsol, each from its own relaxed crystal. The values in LDA and HSE06 are single points on the main method's structures, stretched to each one's own lattice, which tend to agree better than separate relaxations would. At this wall the LDA can favour the form halfway through a step, where it usually has no point. So its barriers, which count from a band's ends, can lie far under its highest climbs, as they did by 21 to 69% in three alloys that are rich in Zr. Our DFT code's energies are on a 4×4×1 k-mesh through Γ, where the relaxations had it shifted, at a cutoff of 540 eV (510 in HSE06). Its search for lower electronic states was on for each of those points, which were closed shells, without spin. A real wall moves far more easily, by small nuclei and with the help of heat.", "numerical_checks": "In a few early wurtzites and PbTiO₃, VASP's wall energies and barriers on the same structures lay within 3% of these. In 19 walls a search three times as wide changed no energy by over 0.1%, and lowered no barrier by over 3.4 mJ/m² (7%). In short cells of 17 wurtzites and PbTiO₃ the RPA's wall energies lay 3 to 14% over r²SCAN's, and its barriers within 9%. In AgI, CuI and CuBr its energies were 25 to 290% higher, and its barriers up to 41%. In nine fluorites its energies lay within 3%, but for the Pbca wall's, which were about 10 mJ/m² (35 to 71%) lower, and its barriers were up to 54% higher. In longer cells GaN's values moved by under 1%, and the energy and barrier of PbTiO₃'s 90° wall by 1.5 and 11%.", "series": ["The 180° wall on (010), with the tetragonal pattern kept and the polar layers in register, moving so that each oxygen stays within its own tetrahedron of cations, in bulk ZrO₂ that is strained across its polar axis, changing the strain along a"], "lab_check": "No measured wall energy, barrier or binding energy was found for HfO₂ or ZrO₂, so these values are unchecked. Of the first twelve 180° walls calculated in Hf₀.₅Zr₀.₅O₂, the main method's lowest is the one that is locally Pbca, which is the one that has been imaged (PMC8814215). That is a weak test, since earlier calculations agree. A preprint's line scans find more La at two of HfO₂'s walls than in the domains (arXiv:2603.15041), and our mark, set beforehand, was that La paired with a vacancy binds by over 0.05 eV at more than half of the walls. It does so at four of the six that were calculated, one of them by only 0.07 eV, and the other two give no binding, since the vacancy hops. That too is weak, as it tests only a sign, and our rule for telling a hop was settled after those runs.", "doubts": ["Some of these results are doubtful; see the notes after them."], "wall_energy_mJ_per_m2": {"r²SCAN+rVV10": 287.0, "r²SCAN": 278.7, "PBEsol": 301.1, "LDA": 255.9, "HSE06": 274.1}, "barrier_to_one_step_mJ_per_m2": {"r²SCAN+rVV10": 34.1, "r²SCAN": 38.6, "PBEsol": 35.5, "LDA": 20.7, "HSE06": 38.3}, "agreement": "The methods agree on the sign of the wall's energy, and span 15% of the largest value. The methods agree on the sign of the barrier, and span 46% of the largest value.", "frame": "The wall lies in the xy plane, with the domain A above it and B below, and a step moves it upwards, so that B grows. From the non-polar parent, A's cations are shifted against its anions towards +x, and B's towards −x, and at a 90° wall both towards +z as well. A row is a line of atoms along x.", "in_r²SCAN+rVV10": {"single_domain": {"lattice_Å": {"a": 5.192, "b": 5.06, "c": 5.107}, "tensile_stress_GPa": {"a": -5.4, "b": -1.8, "c": 0.0}, "change_of_polarisation_as_the_wall_passes_by_Berry_phases_µC_per_cm2": 112.0}, "expansion_across_the_wall_pm": 6, "offset_of_A's_cation_lattice_from_B's_along_x_and_y_pm": [-4, 0], "rows_across_the_wall": {"columns": "element, height above the wall (Å), shift along x (Å) from the middle of its four cations in the cubic parent", "rows": ["O -7.6 0.018", "O -7.6 0.016", "O -5.0 0.442", "O -5.0 0.502", "O -2.5 0.081", "O -2.5 -0.010", "O 0.0 -0.002", "O 0.0 -0.001", "O 2.5 -0.082", "O 2.5 0.008", "O 5.1 -0.441", "O 5.1 -0.502", "O 7.6 -0.018", "O 7.6 -0.016"]}, "bonds_and_charges": {"about": "An ion's neighbours are the counter-ions within 1.27 times the mean of its three shortest bonds.", "in_a_domain": {"O": {"least_and_most_Bader_charge": [-1.35, -1.34]}, "Zr": {"ions_by_number_of_neighbours": {"7": 4}, "shortest_mean_longest_bond_Å": [2.034, 2.153, 2.245], "least_and_most_Bader_charge": [2.69, 2.69]}}, "within_2.9_Å_of_the_wall": {"O": {"least_and_most_Bader_charge": [-1.36, -1.34]}, "Zr": {"ions_by_number_of_neighbours": {"8": 4}, "shortest_mean_longest_bond_Å": [2.069, 2.228, 2.434], "least_and_most_Bader_charge": [2.7, 2.7]}}, "the_same_at_the_top_of_the_step": {"Zr": {"ions_by_number_of_neighbours": {"8": 6}, "shortest_mean_longest_bond_Å": [2.07, 2.23, 2.586], "least_and_most_Bader_charge": [2.7, 2.7]}, "O": {"least_and_most_Bader_charge": [-1.36, -1.34]}}}, "step": {"wall's_area_in_the_cell_Å2": 26.5, "images'_energies_meV": [0, 21, 50, 56, 44, 56, 50, 20, -1], "share_of_the_step's_dipole_by_formal_charges": [0.0, 0.11, 0.23, 0.32, 0.5, 0.68, 0.77, 0.89, 1.0], "furthest_move": "O, by 0.65 Å", "order": "The cell's 4 moving rows go one after another.", "field_that_would_tilt_every_image_below_the_start_to_first_order_MV_per_cm": 2.4}}, "in_r²SCAN": {"lattice_Å": {"a": 5.207, "b": 5.072, "c": 5.12}, "tensile_stress_GPa": {"a": -5.2, "b": -1.7, "c": 0.0}, "change_of_polarisation_as_the_wall_passes_by_Berry_phases_µC_per_cm2": 108.4}, "in_PBEsol": {"lattice_Å": {"a": 5.178, "b": 5.05, "c": 5.095}, "tensile_stress_GPa": {"a": -5.3, "b": -1.7, "c": 0.0}, "change_of_polarisation_as_the_wall_passes_by_Berry_phases_µC_per_cm2": 113.1}, "band_edges": {"about": "On the k-mesh, with the potentials lined up in the middles of the domains.", "r²SCAN+rVV10": {"gap_of_a_single_domain_eV": 4.424, "gap_of_the_cell_with_walls_eV": 4.408, "shifts_of_its_valence_and_conduction_edges_eV": [0.04, 0.03]}, "HSE06": {"gap_of_a_single_domain_eV": 5.555, "gap_of_the_cell_with_walls_eV": 5.538, "shifts_of_its_valence_and_conduction_edges_eV": [0.05, 0.03]}}, "structure_in_r²SCAN+rVV10": {"about": "The atoms within 5.5 Å of the plane where the domains were joined, in Å.", "cell": [[5.107, 0.0, 0.0], [0.0, 5.192, 0.0], [0.0, 0.0, 55.787]], "atoms": ["O 1.276 1.205 -5.265", "O 3.829 1.391 -5.265", "O 1.274 3.793 -4.900", "O 3.828 3.995 -4.900", "Zr -0.025 2.455 -3.896", "Zr 2.528 0.141 -3.896", "O 1.726 1.844 -2.839", "O 4.280 0.752 -2.840", "O 1.786 4.454 -2.242", "O 4.339 3.335 -2.242", "Zr 0.040 -0.103 -1.213", "Zr 2.593 2.699 -1.214", "O 1.353 1.115 -0.079", "O 3.907 1.481 -0.080", "O 1.263 3.669 0.073", "O 3.816 4.119 0.073", "Zr -0.049 2.582 1.263", "Zr 2.505 0.014 1.263", "O 1.236 1.547 2.534", "O 3.790 1.048 2.534", "O 1.238 4.174 2.533", "O 3.791 3.614 2.533", "Zr -0.027 0.014 3.804", "Zr 2.526 2.582 3.804", "O 1.123 1.115 5.146", "O 3.676 1.480 5.146", "O 1.212 3.669 4.993", "O 3.766 4.118 4.993"]}, "notes_on_the_results": {"doubts": ["In PBEsol: The cell's two walls aren't alike, so the energy rests on their mean, while the step is one's."]}, "run_times": ["r²SCAN+rVV10 relaxation of the unit cell in our DFT code, with starts or steps proposed by the learned potential PET-MAD, and its Berry phases, 2 runs (12 atoms): 42 to 160 s each on 8 vCPUs (AMD EPYC, Intel Xeon).", "r²SCAN+rVV10 relaxations and elastic bands of a clean wall in our DFT code, with starts or steps proposed by the learned potential PET-MAD and a rough term for long-range fields (132 atoms): 9,740 s on 16 vCPUs (Intel Xeon).", "r²SCAN+rVV10 single points in our DFT code, with a search for lower electronic states (132 atoms): 735 s on 16 vCPUs (AMD EPYC).", "LDA relaxation of the unit cell in our DFT code, with starts or steps proposed by the learned potential PET-MAD, and its Berry phases, 2 runs (12 atoms): 42 to 61 s each on 8 vCPUs (AMD EPYC).", "LDA single points in our DFT code, with a search for lower electronic states (132 atoms): 687 s on 16 vCPUs (Intel Xeon).", "HSE06 relaxation of the unit cell in our DFT code, with starts or steps proposed by the learned potential PET-MAD, 2 runs (12 atoms): 51 to 164 s each on 8 vCPUs (AMD EPYC, Intel Xeon).", "HSE06 single points in our DFT code, with a search for lower electronic states (132 atoms): 3,916 s on 32 vCPUs (Intel Xeon).", "r²SCAN relaxation of the unit cell in our DFT code, with starts or steps proposed by the learned potential PET-MAD, and its Berry phases, 2 runs (12 atoms): 49 to 320 s each on 8 vCPUs (AMD EPYC, Intel Xeon).", "r²SCAN relaxations and elastic bands of a clean wall in our DFT code, with starts or steps proposed by the learned potential PET-MAD and a rough term for long-range fields (132 atoms): 11,899 s on 16 vCPUs (Intel Xeon).", "r²SCAN single points in our DFT code, with a search for lower electronic states (132 atoms): 624 s on 16 vCPUs (AMD EPYC).", "PBEsol relaxation of the unit cell in our DFT code, with starts or steps proposed by the learned potential PET-MAD, and its Berry phases, 2 runs (12 atoms): 39 to 51 s each on 8 vCPUs (AMD EPYC).", "PBEsol relaxations and elastic bands of a clean wall in our DFT code, with starts or steps proposed by the learned potential PET-MAD and a rough term for long-range fields (132 atoms): 4,479 s on 16 vCPUs (Intel Xeon).", "PBEsol single points in our DFT code, with a search for lower electronic states (132 atoms): 131 s on 16 vCPUs (AMD EPYC)."]}